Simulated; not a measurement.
{"material": "AlN with Lu on 50% of the cation sites, stress-free", "series": ["AlN with 24 X on cation sites, in a cell of 48 formula units, stress-free: the element X changes", "AlN with n Lu on cation sites, in a cell of 48 formula units, stress-free: the number n changes"], "method": "Plane-wave PAW DFT in our DFT code, with static nuclei, in a neutral periodic cell of 48 formula units, Al24Lu24N48. Structures were searched with the learned potential PET-MAD, which also proposed the steps, and relaxed on r²SCAN+rVV10's forces at the k-point (¼, ¼, ¼). Values in r²SCAN, PBEsol and LDA are each relaxed again in that functional, on its own lattice, and HSE06's are single points on the r²SCAN+rVV10 structures. Energies, gaps and charges are taken on four k-points that include Γ, after a search for lower electronic states, which also tries spin in the main method, and in the others if the gap is narrow. A gap is between the last filled and the first empty level there, a defect's included. The smooth cutoff is centred at 570 eV, or 510 eV in HSE06. The cell's size and c/a are free, and it keeps its hexagonal shape. The cations are in one fixed quasi-random arrangement. VASP 6.6.1 repeated the r²SCAN+rVV10 points at (¼, ¼, ¼) and 600 eV. Coordinations are Hoppe's effective ones, with their weighted bond lengths. The dopants' and vacancies' sites aren't searched again in the reversed state, so it can differ in energy. Uniform reversal is a climbing elastic band on which the columns of atoms along c are held in step. The atoms are otherwise free. A barrier is its top over the starting state. That top wasn't tested for a second unstable direction, so a lower way may lie beside it. The polarisation is half the charge that a reversal moves along c, by Berry phases. Those phases, and the images' and the reversed state's energies, are at (¼, ¼, ¼). The steepest slope is the field along c at which the band's own path would run downhill throughout. Nothing is relaxed in a field, so it only estimates the intrinsic coercive field. Real films switch by nuclei and moving walls, at lower fields. The free path holds no atoms, and its barrier depends on the cell's size. It was searched with PET-MAD, on which its way between the saddles rests. The other methods have only the saddle that is highest in the main one.", "known_errors": ["The checks against measurements give mean differences, for r²SCAN+rVV10 unless another method is named. Our marks were set beforehand. A value's is in brackets, and changes between compositions or stresses have to be within 50% of their size, with 80% going the right way.", "The polarisation, against the remanent one of AlScN, AlBN, AlYN, AlGdN, GaScN and ZnMgO films: 7% off on 15 values (mark 10%); the changes are 37% off; 6 of 6 go the right way. This met our marks.", "The steepest slope of a uniform reversal's energy against its polarisation, in stress-free cells, against alloy films' coercive fields: 4.0 times as large on 9 values (mark 50%). This missed our marks. In clamped AlScN it's 6 times. Films switch by nuclei and moving walls.", "That slope's relative changes, against those of coercive fields: the changes are 39% off; 12 of 14 go the right way. This met our marks.", "Barriers have no measured values. Other dopants weren't checked, nor the effects of vacancies.", "VASP's r²SCAN+rVV10 differs by 1% on 6 barriers (of 228 meV per formula unit on average).", "In undoped crystals, on 24 barriers (of 409 meV per formula unit on average), the differences from the RPA are 3% for r²SCAN+rVV10, 4% for r²SCAN, 8% for PBEsol, 4% for LDA and 2% for HSE06.", "The free path is searched twice, the second time harder, and the lower sound one is kept. ", "Our DFT code warns that the Berry phases' mesh is coarse, but 2×2×4 k-points changed 7 polarisations by 0.2% at most.", "Another quasi-random arrangement of the dopants changed 12 uniform barriers by 4% on average, and 19 meV per formula unit at most."], "starting_state": {"r²SCAN+rVV10": {"a_A": 3.441, "c_A": 5.083, "c_over_a": 1.477, "mean_u": 0.4058, "least_and_most_buckling_of_a_column_A": [0.25, 0.67], "volume_per_cation_site_A3": 26.06, "by_element": {"Al": {"coordination": 3.9, "bond_A": 1.922, "bader_charge_e": 2.48}, "Lu": {"coordination": 4.1, "bond_A": 2.187, "bader_charge_e": 1.92}, "N": {"coordination": 3.5, "bond_A": 2.012, "bader_charge_e": -2.2}}}, "gap_eV": {"r²SCAN+rVV10": 3.17, "HSE06": 3.94}}, "uniform_reversal": {"by the layered hexagonal structure": {"motion": "Each buckled layer flattens, and buckles the other way.", "barrier_meV_per_formula_unit": {"r²SCAN+rVV10": 109.7, "r²SCAN": 116.8, "PBEsol": 81.7, "LDA": 77.5, "HSE06": 116.7, "r²SCAN+rVV10 in VASP": 112.9}, "polarisation_uC_per_cm2": {"r²SCAN+rVV10": 90.1, "r²SCAN": 91.5, "PBEsol": 88.7, "LDA": 88.3}, "steepest_slope_as_a_field_there_and_back_MV_per_cm": {"r²SCAN+rVV10": [12.9, 11.9], "r²SCAN": [12.6, 12.7], "PBEsol": [9.9, 9.1], "LDA": [9.6, 9.0]}, "reversed_state's_energy_meV_per_formula_unit": {"r²SCAN+rVV10": 5.4, "r²SCAN": 6.1, "PBEsol": 4.1, "LDA": 3.7}, "r²SCAN+rVV10": {"anions'_mean_travel_against_the_cations_A": 0.953, "effective_charge_of_an_anion_over_that_travel_e": -3.08, "images": {"charge_switched_uC_per_cm2": [0.0, 6.1, 14.2, 24.8, 39.9, 61.8, 89.7, 118.0, 139.6, 154.5, 165.4, 173.8, 180.2], "energy_meV_per_formula_unit": [0.0, 4.5, 18.3, 40.4, 68.8, 96.6, 108.7, 96.5, 70.3, 43.9, 23.1, 9.9, 5.4], "largest_force_left_eV_per_A": 0.06}}, "top": {"r²SCAN+rVV10": {"a_A": 3.579, "c_A": 4.551, "c_over_a": 1.271, "mean_u": 0.4993, "least_and_most_buckling_of_a_column_A": [-0.01, 0.02], "volume_per_cation_site_A3": 25.25, "by_element": {"Al": {"coordination": 4.1, "bond_A": 1.987, "bader_charge_e": 2.49}, "Lu": {"coordination": 4.7, "bond_A": 2.215, "bader_charge_e": 1.93}, "N": {"coordination": 4.1, "bond_A": 2.08, "bader_charge_e": -2.21}}}, "gap_eV": {"r²SCAN+rVV10": 1.39, "HSE06": 2.17}}}}, "lowest_free_path_found": {"search": "PET-MAD relaxed 10 paths, towards 1 reversed state. The one that was kept, by its r²SCAN+rVV10 top, began as the route by the layered hexagonal structure, taken by single columns. It has 18 high summits in PET-MAD, of which r²SCAN+rVV10 refined 1.", "barrier_meV_per_formula_unit": {"r²SCAN+rVV10": 43.7, "r²SCAN": 44.3, "PBEsol": 38.5, "LDA": 37.9, "HSE06": 39.4, "r²SCAN+rVV10 in VASP": 42.4}, "r²SCAN+rVV10": {"barrier_eV_per_cell": 2.1, "barrier_over_the_lowest_uniform_one": 0.4, "columns_at_the_top": {"under a fifth of the way": 13, "on their way": 7, "over four fifths of the way": 4}}, "top": {"r²SCAN+rVV10": {"a_A": 3.497, "c_A": 4.916, "c_over_a": 1.406, "mean_u": 0.4684, "least_and_most_buckling_of_a_column_A": [-0.55, 0.58], "volume_per_cation_site_A3": 26.03, "by_element": {"Al": {"coordination": 3.9, "bond_A": 1.925, "bader_charge_e": 2.48}, "Lu": {"coordination": 4.3, "bond_A": 2.21, "bader_charge_e": 1.94}, "N": {"coordination": 3.6, "bond_A": 2.021, "bader_charge_e": -2.21}}}, "gap_eV": {"r²SCAN+rVV10": 2.24, "HSE06": 3.04}}}, "changes": {"from": "AlN, stress-free", "the barrier to uniform reversal by the layered hexagonal structure, in meV per formula unit": {"r²SCAN+rVV10": -116.5, "r²SCAN": -118.0, "PBEsol": -112.8, "LDA": -116.6, "HSE06": -106.9, "methods_agree_on_the_sign": "yes"}, "the barrier on the lowest free path found, in meV per formula unit": {"r²SCAN+rVV10": -51.3, "r²SCAN": -47.1, "PBEsol": -54.0, "LDA": -58.1, "HSE06": -52.6, "methods_agree_on_the_sign": "yes"}, "the polarisation that reverses by the layered hexagonal structure, in μC/cm²": {"r²SCAN+rVV10": -44.9, "r²SCAN": -43.2, "PBEsol": -45.1, "LDA": -47.7, "methods_agree_on_the_sign": "yes"}}, "r²SCAN+rVV10_structure_at_the_top_by_the_layered_hexagonal_structure": {"cell_A": [[10.738, 0.0, 0.0], [0.0, 12.399, 0.0], [0.0, 0.0, 9.102]], "fractional_positions": {"Al": "0.9970 0.0127 0.9691; 0.1559 0.2451 0.9661; 0.9945 0.0100 0.4820; 0.1549 0.2505 0.4859; 0.9921 0.1755 0.7171; 0.1483 0.4095 0.7196; 0.9933 0.6646 0.2370; 0.9881 0.4947 0.4824; 0.9897 0.6560 0.7143; 0.3388 0.1795 0.2339; 0.5009 0.4140 0.2345; 0.5079 0.2547 0.4790; 0.5137 0.9211 0.2292; 0.5128 0.9284 0.7245; 0.8341 0.2509 0.9596; 0.6761 0.9999 0.4813; 0.8342 0.2510 0.4917; 0.6744 0.1671 0.7171; 0.8313 0.4137 0.7159; 0.6705 0.4937 0.9686; 0.8372 0.9098 0.2419; 0.6739 0.4960 0.4846; 0.8346 0.7384 0.4805; 0.6799 0.6581 0.7220", "Lu": "0.9972 0.1647 0.2300; 0.1560 0.4062 0.2305; 0.9881 0.4921 0.9662; 0.1522 0.7561 0.9757; 0.1590 0.9282 0.2290; 0.1482 0.7510 0.4774; 0.1639 0.9295 0.7242; 0.3411 0.0114 0.9808; 0.5102 0.2530 0.9810; 0.3476 0.0126 0.4734; 0.3328 0.1819 0.7217; 0.5124 0.4183 0.7210; 0.3285 0.4858 0.9758; 0.5077 0.7489 0.9688; 0.3309 0.6660 0.2277; 0.3277 0.4848 0.4774; 0.5114 0.7549 0.4842; 0.3260 0.6632 0.7259; 0.6841 0.0025 0.9759; 0.6678 0.1621 0.2421; 0.8233 0.4162 0.2336; 0.8362 0.7492 0.9752; 0.6704 0.6612 0.2313; 0.8392 0.9147 0.7119", "N": "0.9789 0.9957 0.2392; 0.1789 0.2343 0.2381; 0.9930 0.1707 0.4845; 0.1393 0.4069 0.4807; 0.9958 0.0238 0.7124; 0.1436 0.2557 0.7139; 0.9950 0.1709 0.9634; 0.1529 0.3947 0.9693; 0.9917 0.5139 0.2348; 0.1454 0.7486 0.2285; 0.9817 0.6511 0.4844; 0.1564 0.9343 0.4759; 0.9928 0.4946 0.7152; 0.1422 0.7479 0.7236; 0.9962 0.6596 0.9673; 0.1533 0.9395 0.9765; 0.3644 0.0161 0.2280; 0.4931 0.2584 0.2380; 0.3366 0.1925 0.4763; 0.5182 0.4107 0.4767; 0.3524 0.0032 0.7251; 0.5229 0.2457 0.7193; 0.3190 0.1863 0.9781; 0.5167 0.4242 0.9777; 0.3406 0.4853 0.2283; 0.5017 0.7673 0.2280; 0.3290 0.6643 0.4772; 0.5235 0.9280 0.4901; 0.3121 0.4828 0.7244; 0.5200 0.7493 0.7256; 0.3272 0.6642 0.9746; 0.5108 0.9205 0.9628; 0.6758 0.9823 0.2388; 0.8313 0.2501 0.2332; 0.6730 0.1659 0.4870; 0.8307 0.4117 0.4874; 0.6680 0.0097 0.7177; 0.8328 0.2527 0.7160; 0.6880 0.1731 0.9683; 0.8139 0.4035 0.9619; 0.6475 0.4911 0.2371; 0.8476 0.7532 0.2403; 0.6824 0.6546 0.4812; 0.8367 0.9132 0.4735; 0.6866 0.5046 0.7153; 0.8344 0.7340 0.7147; 0.6735 0.6446 0.9701; 0.8600 0.9221 0.9807"}}, "run_times": ["one route's r²SCAN+rVV10 relaxations and elastic bands in our DFT code, with starts and steps from PET-MAD (96 atoms): 430 s on 16 vCPUs (AMD EPYC).", "a search for paths with PET-MAD, and its r²SCAN+rVV10 saddles in our DFT code, 2 runs (96 atoms): 1,798 to 5,142 s each on 16 vCPUs (AMD EPYC).", "r²SCAN+rVV10 single points in our DFT code, with a search for lower electronic states and Bader charges (96 atoms): 357 s on 16 vCPUs (AMD EPYC).", "the phases, bands and saddle relaxed again in r²SCAN, in our DFT code, with steps from PET-MAD (96 atoms): 1,922 s on 8 vCPUs (AMD EPYC).", "r²SCAN single points in our DFT code, with a search for lower electronic states (96 atoms): 114 s on 16 vCPUs (AMD EPYC).", "the phases, bands and saddle relaxed again in PBEsol, in our DFT code, with steps from PET-MAD (96 atoms): 877 s on 8 vCPUs (AMD EPYC).", "PBEsol single points in our DFT code, with a search for lower electronic states (96 atoms): 62 s on 16 vCPUs (AMD EPYC).", "the phases, bands and saddle relaxed again in LDA, in our DFT code, with steps from PET-MAD (96 atoms): 613 s on 8 vCPUs (AMD EPYC).", "LDA single points in our DFT code, with a search for lower electronic states (96 atoms): 83 s on 16 vCPUs (AMD EPYC).", "HSE06 single points in our DFT code, with a search for lower electronic states (96 atoms): 128 s on one H200.", "r²SCAN+rVV10 single points in our DFT code, with a search for lower electronic states and Berry phases (96 atoms): 119 s on 16 vCPUs (AMD EPYC).", "r²SCAN single points in our DFT code, with a search for lower electronic states and Berry phases (96 atoms): 154 s on 16 vCPUs (AMD EPYC).", "PBEsol single points in our DFT code, with a search for lower electronic states and Berry phases (96 atoms): 114 s on 16 vCPUs (AMD EPYC).", "LDA single points in our DFT code, with a search for lower electronic states and Berry phases (96 atoms): 79 s on 16 vCPUs (AMD EPYC)."]}